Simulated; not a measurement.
{"formula": "Cs2BeGeTe4", "space_group": "Fddd", "property": "orbital make-up of the electronic states", "method": {"name": "r²SCAN+rVV10, with Löwdin's projections of the states", "program": "our DFT code", "known_error": "In our tests on 61 crystals, our DFT code and VASP agreed within 0.05 eV on a centre and 1 point on a share nine times in ten, but another choice of orbitals often changes a share by 10 to 60% of itself, and typically moves a centre by 0.1 eV, or by 0.3 for an early metal's d and 0.7 for a metal's p."}, "notes": ["Our DFT code projects the states on free atoms' orbitals, made orthogonal by Löwdin's method, and our own script averages over energy, so counts and shares are approximate.", "A shell's centre is the mean energy of the middle 80% of its filled states, over all its element's atoms, and its marks are the means around their 10% and 90% points. Its count includes its share of the bonds, so a formally empty shell has one too.", "Energies are from the valence-band top, and states are counted down to −17 eV. A shell may have gaps between its marks, so its centre is a mean and needn't be a level. Weight in a distant band can pull a mark far out, and the centre too.", "The shares of the highest filled and the lowest empty state are means over any states that are degenerate with them. Those within 0.3 eV can differ, since a flatter band nearby can outweigh that state.", "The rest of the states lies in shells that aren't named, such as most elements' outer s, or in no orbital, as between the atoms. Most metals' empty p shells aren't projected on, so their neighbours' counts and shares take in part of that weight.", "The empty d shell of Cs isn't projected on, so the other atoms' shares take in part of that weight.", "These states are calculated without spin–orbit coupling, which would split Cs 5p and Te 5p.", "The remaining notes are on the crystal's structure and ground state.", "Without spin–orbit coupling, a narrow gap in r²SCAN+rVV10 of a compound of Sb, Te, Hg or Tl can be too wide as well as too narrow.", "With spin–orbit coupling a gap in r²SCAN+rVV10 is usually too narrow, so it needn't be nearer the real one than the gap without."], "values": {"filled_shells": {"Cs 5p": {"electrons_per_atom": 6.0, "centre_eV": -8.6, "lower_mark_eV": -8.7, "upper_mark_eV": -8.5}, "Ge 4s": {"electrons_per_atom": 1.4, "centre_eV": -9.1, "lower_mark_eV": -12.2, "upper_mark_eV": -6.9}, "Ge 4p": {"electrons_per_atom": 2.4, "centre_eV": null, "lower_mark_eV": null, "upper_mark_eV": -2.3}, "Te 5s": {"electrons_per_atom": 1.7, "centre_eV": -10.23, "lower_mark_eV": -11.9, "upper_mark_eV": -5.9}, "Te 5p": {"electrons_per_atom": 4.5, "centre_eV": -1.67, "lower_mark_eV": -4.1, "upper_mark_eV": -0.3}}, "shares_within_0.3_eV_of_the_valence_band_top_percent": {"Te 5p": 95, "the rest": 4}, "shares_within_0.3_eV_of_the_conduction_band_bottom_percent": {"Te 5p": 54, "Ge 4s": 27, "the rest": 18}, "shares_of_the_highest_filled_state_percent": {"Te 5p": 97, "the rest": 2}, "shares_of_the_lowest_empty_state_percent": {"Te 5p": 51, "Ge 4s": 27, "the rest": 22}}, "structure": {"origin_choice": 2, "cell": {"a": 6.522, "b": 14.111, "c": 26.831}, "sites": [["Cs", "16g", 0.125, 0.125, 0.3081], ["Be", "8a", 0.125, 0.125, 0.125], ["Ge", "8b", 0.125, 0.125, 0.625], ["Te", "32h", 0.1155, 0.2837, 0.429]], "relaxed_in": "r²SCAN+rVV10", "starting_structure": "a calculated one from the Alexandria database"}, "ground_state": {"method": "r²SCAN+rVV10", "program": "our DFT code", "energy_above_hull_meV_per_atom": 34, "magnetic_order": "none"}, "notes_on_the_results": {"notes": ["Part of Ge 4p lies far down, among the s bands, which pull its lower mark down to −10.6 eV, and can pull its centre too, which comes out at −4.56 eV, so neither is given as a value.", "The highest energy at which Cs 5p holds most of the states is −8.43 eV, and the next band begins 1.05 eV above that."]}, "run_times": {"this_property": ["Our DFT code, r²SCAN+rVV10 single point with density of states (16 atoms, 5×5×5 k-mesh, 10×10×10 k-mesh for the density of states): 2.5 min on 16 vCPUs (Intel Xeon)."]}}